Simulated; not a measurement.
{"formula": "IrPdPt2", "space_group": "P4/mmm", "property": "relaxed structure and formation energy", "method": {"name": "r²SCAN", "program": "dft", "known_error": "On alloys and other crystals with few anions or none in our tests, it missed measured formation enthalpies by 0.05 eV per atom and volumes by 1.5% on average. Its competing phases and elements may have used any of our builds. Put on one zero, their energies agreed within 0.13 meV per atom in nine of ten, but about one magnetic run in fifty ended in another state."}, "notes": ["A learned potential took the relaxation's first steps, and DFT finished it. No distortion of lower symmetry was looked for, except any that an order of spins or orbitals brings, so the crystal may be unstable against one.", "The values with spin–orbit coupling rest on a further run, with no atom moved and the spins started along c. All the others leave it out.", "The hull is built from a list of measured and predicted phases of these elements, in the same method. Most of those were relaxed by a learned potential and then loosely by DFT, which in a few left the potential's cell as it was.", "In our tests the cohesive energies of 22 transition metals missed by 0.4 eV per atom on average, and a compound carries its elements' errors in proportion.", "The states at the Fermi level are averaged over about 0.1 eV.", "The formation energy is relative to fcc Ir, fcc Pd (ferromagnetic in r²SCAN, unlike the real metal; the moments lower that metal by about 10 meV per Pd atom) and fcc Pt.", "Our list of phases has no other structure of this formula, so none was compared.", "The magnetic orders were compared without spin–orbit coupling, which is strong on Ir, and can change which is lowest."], "caution": "Some of these results are doubtful; see the notes after them.", "values": {"formation_energy_eV_per_atom": 0.032, "energy_above_hull_meV_per_atom": 57, "cohesive_energy_eV_per_atom": 5.61, "band_gap_eV": 0.0, "states_at_fermi_level_per_eV_per_atom": 1.47, "unenhanced_sommerfeld_coefficient_mJ_per_K2_per_mol_of_atoms": 3.46, "density_g_per_cm3": 19.16, "volume_Å3_per_atom": 14.93, "magnetic_order": "ferromagnetic", "kind_of_order_is_decided_in_this_method": true, "net_moment_μB_per_formula_unit": 0.81, "formation_energy_with_spin_orbit_eV_per_atom": 0.026, "band_gap_with_spin_orbit_eV": 0.0, "states_at_fermi_level_with_spin_orbit_per_eV_per_atom": 1.63, "dimensions_of_bonding": 3, "is_polar": false, "nearest_neighbours_Å": {"Ir–Pt": 2.72, "Pd–Pd": 2.77}, "neighbours": {"Ir": "8 Pt at 2.72 Å and 4 Ir at 2.77 Å [cuboctahedron]", "Pd": "4 Pd at 2.77 Å and 8 Pt at 2.80 Å [cuboctahedron]", "Pt": "4 Ir at 2.72 Å, 4 Pt at 2.77 Å and 4 Pd at 2.80 Å [cuboctahedron]"}, "shortest_distances_of_other_pairs_Å": {"Ir–Pd": 3.9}, "lowest_mixture_of_other_formulas": [{"formula": "Pd3Pt5", "space_group": "R-3m", "share_of_atoms": 0.5, "formation_energy_eV_per_atom": -0.036, "structure_is_from": "Alexandria"}, {"formula": "PdPt3", "space_group": "Cmmm", "share_of_atoms": 0.25, "formation_energy_eV_per_atom": -0.03, "structure_is_from": "Alexandria"}, {"formula": "Ir", "share_of_atoms": 0.25}], "energy_above_that_mixture_meV_per_atom": 57}, "structure": {"cell": {"a": 2.767, "c": 7.799}, "sites": [["Ir", "1a", 0, 0, 0], ["Pd", "1b", 0, 0, 0.5], ["Pt", "2h", 0.5, 0.5, 0.2427]], "relaxed_in": "r²SCAN", "before_relaxation": {"source": "a calculated one from the Alexandria database", "space_group": "P4/mmm", "cell": {"a": 2.792, "c": 7.84}, "sites": [["Ir", "1a", 0, 0, 0], ["Pd", "1b", 0, 0, 0.5], ["Pt", "2h", 0.5, 0.5, 0.2426]]}}, "notes_on_the_results": {"notes": ["DFT often gives a metal weak moments that the real one lacks, so this one's may not be real.", "Spin–orbit coupling's change in the states at the Fermi level is so large that it may come from a sharp peak in the density of states, and is then unreliable.", "Spin–orbit coupling takes its largest spin moment from 0.41 to 0.13 μB."]}, "run_times": {"relaxation_and_ground_state": ["The learned potential PET-MAD, first guess at the structure, which DFT may not use (4 atoms): 9 s on 4 vCPUs (AMD EPYC).", "r²SCAN single point, 20 runs: from 4 s (4 atoms, 726 k-points, light settings) to 29 s (8 atoms, 384 k-points, spin-polarised, light settings) on 4 vCPUs (AMD EPYC), summing to 4.8 min.", "r²SCAN single point, 4 runs (8 atoms, spin-polarised, light settings): from 10 s (384 k-points) to 13 s (400 k-points) on 16 vCPUs (AMD EPYC), summing to 47 s.", "r²SCAN relaxation, 2 runs (4 atoms, 588 k-points, spin-polarised, 5 steps): 20 to 22 s each on 4 vCPUs (AMD EPYC).", "r²SCAN relaxation (4 atoms, 3,468 k-points, spin-polarised, 6 steps): 23 s on 16 vCPUs (AMD EPYC).", "r²SCAN single point with band energies (4 atoms, 3,468 k-points, bands at 328 k-points, spin-polarised): 14 s on 16 vCPUs (AMD EPYC).", "r²SCAN single point with density of states (4 atoms, 2,250 k-points, spin-polarised): 25 s on 4 vCPUs (AMD EPYC).", "r²SCAN+SOC single point with density of states (4 atoms, 2,250 k-points): 32 s on 16 vCPUs (AMD EPYC).", "Together these used 55 vCPU-minutes."]}}